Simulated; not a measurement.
{"formula": "RbZn(HSeO3)2Cl", "space_group": "P2/c", "property": "point defect", "of": {"defect": "O vacancy", "site": ["O", "4g", 0.0326, 0.2155, 0.926]}, "method": {"name": "HSE06 supercell at one k-point, with the atoms held where r²SCAN left them after a search in PBEsol, and corrected for its size", "program": "VASP 6.6.1, with our DFT code for the band gap and the permittivities, and pydefect 0.10.1 for the correction", "known_error": "Seven anion vacancies' levels were 0.5 eV from measured ones on average."}, "notes": ["A charge more negative than −2 would be unusual for this defect, and isn't counted.", "Only the nearest neighbours are listed, so longer bonds may be left out.", "The remaining notes are on the crystal's structure and ground state.", "The gap in r²SCAN is typically 20 to 30% too narrow, by our tests."], "caution": "Some of these results are doubtful; see the notes after them.", "values": {"host_band_gap_eV": 5.9, "stable_charges": null, "transition_levels": [{"charges": "+2/+1", "above_valence_band_eV": 1.79, "below_conduction_band_eV": 4.11}, {"charges": "+1/0", "above_valence_band_eV": 2.18, "below_conduction_band_eV": 3.72}, {"charges": "0/-2", "above_valence_band_eV": null, "below_conduction_band_eV": null}]}, "structure": {"cell": {"a": 6.426, "b": 6.157, "c": 10.733, "beta": 103.28}, "sites": [["Rb", "2e", 0, 0.1628, 0.25], ["Zn", "2f", 0.5, 0.5605, 0.25], ["H", "4g", 0.0687, 0.341, 0.589], ["Se", "4g", 0.2954, 0.311, 0.9886], ["Cl", "2f", 0.5, 0.9338, 0.25], ["O", "4g", 0.0326, 0.2155, 0.926], ["O", "4g", 0.2463, 0.4523, 0.1157], ["O", "4g", 0.3135, 0.491, 0.3835]], "relaxed_in": "r²SCAN", "starting_structure": "a measured one from the Crystallography Open Database"}, "ground_state": {"method": "r²SCAN", "program": "our DFT code", "energy_above_hull_meV_per_atom": 0, "magnetic_order": "none"}, "notes_on_the_results": {"notes": ["Charges from +2 to −4 were calculated, in a supercell of 104 atoms whose images lie 12.3 Å apart. There, at one mean-value k-point, away from Γ, VASP relaxed 20 defect structures with PBEsol, and then, with r²SCAN, the best at each charge that the defect held. A relaxation stops, often at its first step in the second functional, once it is predicted to gain under 4 meV more in the first or 8 meV in the second, and that gain is counted. One that runs out of steps may have up to 50 meV left. The size correction (after Kumagai and Oba) uses a static permittivity of 4.5 to 8.0 by axis. Of three sites it is on the one that is lowest at a charge of +2, by 0.05 and 0.20 eV in PBEsol. Its other charges were started only there, and on another site its levels may differ.", "VASP then ran HSE06 on seven of the defect's structures and on the perfect cell, with the atoms held. Those are the states that were stable in r²SCAN or might become so, and the hybrid hasn't tested any other charge. The valence-band top is the perfect cell's highest level, moved by r²SCAN's step from its k-point to the true top, and the gap of 5.9 eV is HSE06's by our DFT code.", "The study in r²SCAN has these doubts. At a charge of −2, but for the move of the conduction-band bottom to HSE06's, electrons are bound hardly more deeply than in the perfect crystal, if at all, and may lie on the host. So that charge isn't counted. At a charge of −4, but for the move of the conduction-band bottom to HSE06's, electrons are bound hardly more deeply than in the perfect crystal, if at all, and may lie on the host. So that charge isn't counted. Whether a charge more negative than 0 is stable isn't known, since that turns on an energy that this method can't give. The hybrid ran only on its structures, so a level beside a charge of −2 and −4 isn't settled here either.", "As the Fermi level rises through the gap, the defect's charge seems to go from +2 to +1, then 0, then −2, then −4. (+2/+1) lies 1.79 eV above the valence-band top and 4.11 eV below the conduction-band bottom. (+1/0) lies 2.18 eV above the valence-band top and 3.72 eV below the conduction-band bottom. (0/−2) isn't settled, and came out 4.30 eV above the valence-band top and 1.60 eV below the conduction-band bottom. It takes more than one electron at once (negative U), and there the charge −1 lies 0.18 eV higher. (−2/−4) isn't settled, and came out 4.59 eV above the valence-band top and 1.31 eV below the conduction-band bottom. It takes more than one electron at once (negative U), and there the charge −3 lies 0.48 eV higher.", "Counting from the valence-band top, the study from r²SCAN's energies, in the same gap, has (+2/+1) at 1.68 eV; (+1/0) at 2.16 eV; (0/−2) at 4.13 eV; (−2/−4) at 4.43 eV. Not all of that study's levels are settled.", "At a charge of +2, its nearest H (at first 1.00 Å away) moves about 0.7 Å outwards. At a charge of +1, with one unpaired electron and 80% of the atoms' spin on one Se and one O, its nearest H (at first 1.00 Å away) moves about 0.65 Å outwards. At a charge of 0, its nearest H (at first 1.00 Å away) moves about 0.75 Å outwards. At a charge of −2, one H atom nearby moves 1.4 Å towards the site, and then has 1 O at 0.97 Å. At a charge of −4, one H atom nearby moves 3.3 Å, into the empty site, and then has 1 Se at 1.46 Å.", "At a charge of −1, HSE06 leaves a force of 1.0 eV/Å, net of any in the perfect cell, on an atom of a localised state that misses being stable by 0.18 eV, so that state might gain up to some tenths of an eV by relaxing.", "At a charge of −4 the defect has more electrons than its kind usually holds. The extra electrons may be trapped on the host's atoms beside it, and no run shows whether they would be lower if trapped far away.", "HSE06 often makes so wide a gap too narrow, by a few tenths of an eV or, in the widest, by over 2 eV, so levels may lie further from one edge or both than is given, and one just inside the true gap may be missed."]}, "run_times": {"this_property": ["Our DFT code, r²SCAN single point (26 atoms, 24 k-points): 14 s on 4 vCPUs (Intel Xeon).", "Our DFT code, HSE06 single point with band energies (26 atoms, 12 k-points, bands at 1 k-point): 61 s on 16 vCPUs (Intel Xeon).", "Our DFT code, r²SCAN single point with band energies (26 atoms, 48 k-points, bands at 4 k-points): 13 s on 16 vCPUs (Intel Xeon).", "Our DFT code, r²SCAN DFPT Γ-point phonons, permittivity and Born charges with their ground state (26 atoms, 24 k-points, further k-points of its own for the field's response): 77 s on 16 vCPUs (Intel Xeon).", "pydefect, finite-size charge corrections, 29 runs: 1 to 3 s each on 4 vCPUs, summing to 61 s.", "Its runs, timed or not, include those on the perfect crystal, and the semilocal search for the defect's structures."]}}